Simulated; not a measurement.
{"formula": "Ag3F4", "space_group": "P6_3/m", "property": "surface energy and work function", "of": {"face": "(1 0 -1 0)", "termination": "Ag, with F at 0.20 Å beneath it as cut"}, "method": {"name": "r²SCAN on a slab", "program": "dft", "known_error": "In our r²SCAN tests on four faces of Fe and Ni, work functions were 0.25 to 1.0 eV too low, and Fe's mean surface energy matched measurement; other magnets' are untested."}, "notes": ["The slab was started in the crystal's magnetic order, and no other was tried at the face.", "The surface stress is rough: in our test on one face of a metal, it went from 0.8 to 1.9 N/m with the mesh and the thickness.", "The slab is bare and stoichiometric. A learned potential (PET-OMat) chose its cut and starting positions, from which r²SCAN relaxed it. A reconstruction may have been missed, and no other thickness was tried.", "The remaining notes are on the crystal's structure and ground state.", "Without a U, r²SCAN can turn an insulating oxide or halide with moments into a metal.", "r²SCAN can give a metal moments that are too large, or that the real one lacks, and can choose the wrong order."], "caution": "The crystal's structure or ground state is in some doubt; see the notes after the results.", "structure": {"cell": {"a": 7.331, "c": 4.608}, "sites": [["Ag", "6h", 0.0334, 0.3642, 0.25], ["F", "2c", "1/3", "2/3", 0.25], ["F", "6h", 0.3361, 0.2719, 0.25]], "relaxed_in": "r²SCAN", "starting_structure": "a calculated one from the Open Quantum Materials Database", "slab": {"atoms": 28, "thickness_A": 12.7, "surface_cell": {"a": 4.61, "b": 7.33, "gamma": 90.0}}}, "values": {"surface_energy_J_per_m2": 0.42, "work_function_eV": 5.59, "tensile_surface_stress_averaged_over_directions_N_per_m": 0.9, "outer_atoms_move_out_from_slab_middle_A": {"Ag": -0.04}}, "ground_state": {"method": "r²SCAN", "program": "dft", "energy_above_hull_meV_per_atom": 27, "magnetic_order": "ferromagnetic", "kind_of_order_is_decided_in_this_method": false}, "notes_on_the_results": {"notes": ["The cut breaks 5.9 Ag–F (2.22 Å) bonds per nm², besides 11.8 Ag–F (2.62 to 2.63 Å) contacts, for the two new faces together.", "Another cut of this face gives 0.36 J/m².", "The remaining notes are on the crystal's structure and ground state.", "The crystal lies 27 meV per atom above another structure of this formula, one built by analogy with a form of ErAg₅F₈, in space group I-42d.", "The magnetic order is undecided, since the lowest states are too close to rank with confidence."]}, "run_times": {"this_property": ["The learned potential PET-OMat, first guess at the structure, which DFT may not use (14 atoms): 9 s on 4 vCPUs (AMD EPYC).", "The learned potential PET-OMat, screening and relaxations of candidate slabs, 5 runs: from 62 s (at most 96 atoms, 1 face) to 9.9 min (at most 96 atoms, 12 faces) on 16 vCPUs, summing to 18 min.", "r²SCAN relaxation in a fixed cell, 4 runs (spin-polarised, cell with vacuum): from 36 s (42 atoms, 25 k-points, 4 steps) to 3.2 min (42 atoms, 25 k-points, 8 steps) on 16 vCPUs (AMD EPYC), summing to 6.1 min.", "r²SCAN single point, 7 runs (spin-polarised): from 21 s (14 atoms, 960 k-points) to 2.8 min (42 atoms, 56 k-points, cell with vacuum) on 16 vCPUs (AMD EPYC), summing to 8.5 min.", "Together these used 8.7 vCPU-hours.", "These runs were for 4 cuts of its faces together."]}}